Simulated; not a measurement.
{"formula": "La2CuO4", "space_group": "I4/mmm", "property": "surface energy and band edges", "of": {"face": "(1 0 3)", "termination": "half a plane of O, with O at 0.72 Å and La at 1.29 Å beneath it as cut"}, "method": {"name": "r²SCAN on a slab", "program": "dft", "known_error": "Magnets with a gap are untested, and on ten faces of other crystals ionisation energies were on average 0.8 eV too low in r²SCAN and 0.4 eV off in HSE06, and up to 1.7 and 1.1 too low."}, "notes": ["The slab was started in the crystal's magnetic order, and no other was tried at the face.", "The band edges are the crystal's own, and leave out the face's states in the gap.", "The moments are sizes, for each element's outermost atoms, however deep those lie. Each is within a sphere whose radius is about 0.4 of its atom's shortest bond, so a change in that bond at the face changes the value by that alone.", "The cut leaves half of one plane on each side, and a face that ends in a whole plane can have very different values.", "The cut breaks 17.3 La–O (2.37 to 2.74 Å) and 2.9 Cu–O (2.00 Å) bonds per nm², for the two new faces together.", "The slab's atoms weren't shaken in DFT, so any distortion that orders the orbitals at the face may have been missed. In our tests with a U on six faces whose ions have a choice of orbitals, shaking lowered two surface energies, by 12 and 23%.", "The slab is bare and stoichiometric. A learned potential (PET-OMat) chose its cut and starting positions, from which r²SCAN relaxed it, with its middle held. A reconstruction may have been missed.", "The remaining notes are on the crystal's structure and ground state.", "r²SCAN can choose the wrong magnetic order, or give one to a crystal that really has none."], "caution": "The crystal's structure or ground state is in some doubt; see the notes after the results.", "values": {"surface_energy_J_per_m2": 0.89, "ionisation_energy_eV": 5.28, "electron_affinity_eV": 5.06, "gap_at_face_eV": 0.1, "filled_surface_states_above_valence_top_eV": 0.12, "tensile_surface_stress_averaged_over_directions_N_per_m": 0.9, "outer_atoms_move_out_from_slab_middle_A": {"O": -0.53}, "moment_within_spheres_of_topmost_atoms_μB": {"Cu": 0.44}, "their_moment_within_spheres_in_the_crystal_μB": {"Cu": 0.48}}, "structure": {"cell": {"a": 3.991, "c": 12.625}, "sites": [["La", "4e", 0, 0, 0.3515], ["Cu", "2a", 0, 0, 0], ["O", "4c", 0, 0.5, 0], ["O", "4d", 0, 0.5, 0.25]], "relaxed_in": "r²SCAN", "starting_structure": "a calculated one from the Materials Project", "slab": {"atoms": 84, "thickness_A": 17.4, "surface_cell": {"a": 7.98, "b": 8.93, "gamma": 77.1}}}, "ground_state": {"method": "r²SCAN", "program": "dft", "energy_above_hull_meV_per_atom": 0, "magnetic_order": "antiferromagnetic"}, "notes_on_the_results": {"notes": ["A calculation of the band edges in HSE06 failed.", "The remaining notes are on the crystal's structure and ground state.", "Without a U, the gap in r²SCAN of a compound with moments on an open d shell can be several times too narrow."]}, "run_times": {"this_property": ["The learned potential PET-OMat, first guess at the structure, which DFT may not use (14 atoms): 9 s on 4 vCPUs (Intel Xeon).", "The learned potential PET-OMat, screening and relaxations of candidate slabs, 4 runs: from 47 s (at most 96 atoms, 1 face) to 3.5 min (at most 200 atoms, 3 faces) on 16 vCPUs, summing to 8.4 min.", "r²SCAN relaxation in a fixed cell, 6 runs (spin-polarised, cell with vacuum): from 2.5 min (28 atoms, 16 k-points, 5 steps) to 36 min (42 atoms, 49 k-points, 3 steps) on 16 vCPUs (AMD EPYC), summing to 97 min.", "r²SCAN relaxation in a fixed cell (42 atoms, 16 k-points, spin-polarised, cell with vacuum, 4 steps): 11 min on 32 vCPUs (AMD EPYC).", "r²SCAN single point, 14 runs (spin-polarised): from 36 s (14 atoms, 192 k-points) to 32 min (70 atoms, 20 k-points, cell with vacuum) on 16 vCPUs, summing to 2.1 h.", "r²SCAN single point (70 atoms, 56 k-points, spin-polarised, cell with vacuum): 11 min on 32 vCPUs (AMD EPYC).", "r²SCAN single point (14 atoms, 150 k-points, spin-polarised): 91 s on 4 vCPUs (Intel Xeon).", "r²SCAN single point with band energies, 3 runs (spin-polarised, cell with vacuum): from 14 min (84 atoms, 16 k-points, bands at 20 k-points) to 27 min (42 atoms, 100 k-points, bands at 38 k-points) on 16 vCPUs (AMD EPYC), summing to 56 min.", "r²SCAN single point with band energies, 2 runs (14 atoms, bands at 1 k-point, spin-polarised): 18 s (36 k-points) and 28 s (90 k-points) on 4 vCPUs (AMD EPYC).", "HSE06 single point with band energies (14 atoms, 36 k-points, bands at 5 k-points, spin-polarised): 3.0 min on 16 vCPUs (Intel Xeon).", "HSE06 single point, unfinished (56 atoms, 6 k-points, spin-polarised, cell with vacuum): 5.0 h on 16 vCPUs (AMD EPYC).", "HSE06 single point, with its SCF unconverged (42 atoms, 9 k-points, spin-polarised, cell with vacuum): 7.4 min on 16 vCPUs (AMD EPYC).", "HSE06 single point, 2 runs (spin-polarised, cell with vacuum): 70 min (28 atoms, 16 k-points) and 3.3 h (42 atoms, 9 k-points) on 16 vCPUs (AMD EPYC).", "r²SCAN relaxation in a fixed cell, with its SCF unconverged (42 atoms, 16 k-points, spin-polarised, cell with vacuum): 12 min on 16 vCPUs (AMD EPYC).", "Together these used 246 vCPU-hours.", "These runs were for 3 cuts of its faces together."]}}